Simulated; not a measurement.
{"what": "The passage of one Pt atom through monolayer 1H-MoS₂ with two S vacancies, one in each face and as close as they can be, at 2% biaxial tension.", "series": ["Metals through monolayer 1H-MoS₂ with two S vacancies, one in each face and as close as they can be, at 2% biaxial tension (the metal changes)", "Pt through monolayer 1H-MoS₂ with two S vacancies, one in each face and as close as they can be, under biaxial tension (the strain changes)"], "method": "Plane-wave PAW DFT in our DFT code, with a smooth cutoff about 570 eV, Gaussian smearing of 0.01 eV, a dipole correction and a search for lower electronic states at each minimum and top. Structures, and every value that names no other method, are from r²SCAN+rVV10 on Γ alone, at its own lattice constant. The values of HSE06+rVV10, rev-vdW-DF2, RPBE are single points at those structures, and not their own minima or saddles. HSE06's rVV10 has our DFT code's own fitted damping. RPBE has no dispersion. Each value under energies includes the change that r²SCAN+rVV10 gave on a Γ-centred 3×3 k-mesh. The periodic cell is neutral, with one guest, and the sheet free-standing, with no substrate, metal film or field. Energies are static, with no zero-point or thermal terms, and with collinear spin and no spin–orbit coupling.", "search": "The learned potential PET-MAD-S 1.6 proposed the structures: it dropped the atom on up to ten spots of each face (or of one, where they're alike) and put it at 16 random places in the sheet, all within 2.5 Å of the defect's middle, and relaxed 11 ways through, of which 1 had its minima relaxed in DFT. The minima and tops given here were then relaxed in r²SCAN+rVV10, with every atom free and the cell fixed, the tops by a climbing elastic band. The atom was also dropped into the widest channel in r²SCAN+rVV10 itself. The path is the lowest over all those hops, which may be joined through copies by symmetry. Hops that looked far lower than the highest weren't climbed. No path was tried on which the atom stays behind in place of one of the sheet's, so a lower route may exist.", "lab_check": "The barriers are unchecked, as we found no measured one for a metal's passage through a known opening. Against related measurements, mostly on supported sheets or bulk crystals, r²SCAN+rVV10 missed two of our marks. Taking a top under the free atom's energy plus 0.3 eV as passable, it gave 4 of 5 reported outcomes (3 of them inferred with DFT's help), but not the only one that was blocked, Au at bilayer silica. For K on graphene it gave a binding 46% (0.46 eV) stronger, and a height just over 7% lower, than those on graphite, against marks of 25% and 7%. It met our marks on 6 bond lengths in graphene's holes (1.2% off on average; 4 are EXAFS fits of N-doped carbon powders) and on adatoms' sites and magnetism (5 of 6 right, but not Co's site).", "known_errors": "The search can miss a lower path or minimum. A second one, with other random starts and twice the effort, moved 5 of 58 random cases' barriers by over 0.1 eV: one down by 0.4 eV (53%), and four up by 8 to 14%. Another learned potential led DFT to a barrier over 0.1 eV lower in 2 of 27 (by 4 to 5%), and to such a deeper minimum in 1 of 28 (by 7% of its binding). Cells about twice as large moved 10 barriers by 0.05 eV on average (1.5% of their mean, but 45% of the smallest), and their binding energies by up to 7%, though the cases that depend most on the k-mesh weren't among them. In 4 cases VASP, on the same structures, differed by up to 0.02 eV in the barrier (at most 8%) and up to 0.13 eV in the binding energy (29% of that one).", "definitions": "A minimum counts if the guest has pulled none of the sheet's atoms from its place and lies within 3.3 Å of the defect's axis, or else only where no other was found. A landing is the lowest such one that an atom dropped from that side relaxed into, which can lie within the sheet, or at which the proposed paths stopped at over 2.1 Å from the middle on that side, if the way from there has the same top. A barrier is the path's top over that landing, so it leaves out the energy to get away again afterwards. The binding energy is the free atom's and the empty sheet's, less that of the deepest minimum that counts, which needn't lie on the path. A height is over the sheet's middle plane, as that lies about the atom. The solid metal is fcc Pt.", "doubts": ["Some of these results are doubtful; see the notes after them."], "empty_sheet": {"cell": "Mo27S52", "unstrained_lattice_constant_A": 3.172, "faces_are_alike": true, "widest_straight_channel_radius_to_the_nuclei_A": 1.77, "cell_moment_muB": {"r²SCAN+rVV10": 0.0, "HSE06+rVV10": 0.0, "rev-vdW-DF2": 0.0, "RPBE": 0.0}, "highest_filled_and_lowest_empty_level_from_the_upper_vacuum_eV": {"r²SCAN+rVV10": [-5.95, -5.02], "HSE06+rVV10": [-6.26, -4.85]}, "about": "This is the lowest form that was found from starts near the plain cut. One whose atoms have hopped to other sites could be lower.", "largest_move_as_the_opening_relaxed_A": 0.18}, "free_atom_moment_muB": {"r²SCAN+rVV10": 2.0, "HSE06+rVV10": 2.0, "rev-vdW-DF2": 2.0, "RPBE": 2.0}, "outcome": "In r²SCAN+rVV10 the opening holds the atom 2.5 eV more tightly than the perfect sheet does, so getting away costs more than passing.", "energies": {"barrier_from_above_eV": {"r²SCAN+rVV10": 1.37, "HSE06+rVV10": 1.19, "rev-vdW-DF2": 1.48, "RPBE": 1.81}, "binding_energy_eV": {"r²SCAN+rVV10": 5.75, "HSE06+rVV10": 5.62, "rev-vdW-DF2": 5.64, "RPBE": 4.55}, "top_over_the_free_atom_eV": {"r²SCAN+rVV10": -4.37, "HSE06+rVV10": -4.43, "rev-vdW-DF2": -4.17, "RPBE": -2.73}, "deepest_minimum_over_the_solid_metal_eV": {"r²SCAN+rVV10": 0.36}, "top_over_the_solid_metal_eV": {"r²SCAN+rVV10": 1.74}, "deepest_minimum_over_an_adatom_on_the_perfect_sheet_eV": {"r²SCAN+rVV10": -2.49, "HSE06+rVV10": -2.6, "rev-vdW-DF2": -2.41, "RPBE": -2.26}, "top_over_an_adatom_on_the_perfect_sheet_eV": {"r²SCAN+rVV10": -1.11, "HSE06+rVV10": -1.41, "rev-vdW-DF2": -0.94, "RPBE": -0.45}}, "agreement": {"barrier_from_above": "The 4 functionals span 0.62 eV (45% of r²SCAN+rVV10's value), and agree on the sign.", "binding_energy": "The 4 functionals span 1.20 eV (21% of r²SCAN+rVV10's value), and agree on the sign.", "top_over_the_free_atom": "The 4 functionals span 1.70 eV (39% of r²SCAN+rVV10's value), and agree on the sign."}, "rates": {"about": "log₁₀ of the passages a second of an atom at the upper landing, by Arrhenius's law with an assumed, and not calculated, attempt frequency of 10¹³ per second. It leaves out getting away on the far side, and the atom's leaving by easier ways.", "at_100_C": {"r²SCAN+rVV10": -5.5, "HSE06+rVV10": -3.1, "rev-vdW-DF2": -7.0, "RPBE": -11.4, "spread_in_decades": 8.4}, "at_400_C": {"r²SCAN+rVV10": 2.7, "HSE06+rVV10": 4.1, "rev-vdW-DF2": 1.9, "RPBE": -0.6, "spread_in_decades": 4.6}}, "landing_from_above": {"height_A": 1.89, "nearest_neighbours_A": {"Mo": [2.61, 2.61, 2.61]}, "guest_hirshfeld_moment_muB": 0.0, "guest_bader_charge_e": -0.42, "largest_move_of_a_sheet_atom_A": 0.12, "cell_moment_muB": {"r²SCAN+rVV10": 0.0, "HSE06+rVV10": 0.0, "rev-vdW-DF2": 0.0, "RPBE": 0.0}, "highest_filled_and_lowest_empty_level_from_the_upper_vacuum_eV": {"r²SCAN+rVV10": [-5.83, -4.84], "HSE06+rVV10": [-6.12, -4.69]}}, "top_of_the_path": {"height_A": 0.41, "nearest_neighbours_A": {"Mo": [2.34, 2.34, 2.34]}, "guest_hirshfeld_moment_muB": 0.0, "guest_bader_charge_e": -0.8, "largest_move_of_a_sheet_atom_A": 0.63, "cell_moment_muB": {"r²SCAN+rVV10": 0.0, "HSE06+rVV10": 2.0, "rev-vdW-DF2": 0.0, "RPBE": 0.0}, "about_the_moments": "On the finer k-mesh r²SCAN+rVV10 gives the cell 2.0 μB, so these moments, and the splitting of any levels, come partly from the coarser one.", "highest_filled_and_lowest_empty_level_from_the_upper_vacuum_eV": {"r²SCAN+rVV10": [-5.69, -5.28], "HSE06+rVV10": [-6.14, -5.22]}, "energy_of_bending_the_sheet_alone_eV": 2.91}, "path": {"about": "From above to below, in r²SCAN+rVV10, without the finer mesh. Energies count from the landing from above, and the images' include the smearing's entropy.", "steps": [{"minimum_eV": 0.0, "height_A": 1.89, "nearest_neighbours_A": {"Mo": [2.61, 2.61, 2.61]}}, {"hop": "climbed", "top_eV": 1.38, "images_height_A": [1.89, 1.54, 1.0, 0.41, -0.48, -1.33, -1.89], "images_eV": [0.0, 0.49, 1.17, 1.38, 1.3, 0.91, 0.0], "images_cell_moment_muB": [0.0, 0.0, 2.0, 0.0, 2.0, 0.0, 0.0]}, {"minimum_eV": 0.0, "height_A": -1.89, "nearest_neighbours_A": {"Mo": [2.61, 2.61, 2.61]}}], "crosses_this_far_from_the_axis_A": 0.0}, "structures": {"about": "Cartesian positions in Å, from r²SCAN+rVV10, of the guest and of 24 of the sheet's atoms about its way.", "cell": [[14.561, 8.407, 0.0], [-14.561, 8.407, 0.0], [0.0, 0.0, 17.0]], "empty": ["Mo 3.17 -1.83 0.00", "Mo 1.47 0.85 0.00", "S 3.11 0.02 1.53", "S 3.11 0.02 -1.53", "Mo 4.81 0.94 0.00", "Mo -1.47 0.85 0.00", "Mo -3.22 3.69 0.00", "S -1.57 2.69 1.53", "S -1.57 2.69 -1.53", "Mo 0.00 3.67 0.00", "S 1.57 2.69 1.53", "S 1.57 2.69 -1.53", "Mo 3.22 3.69 0.00", "Mo -1.59 -4.63 0.00", "Mo -3.17 -1.83 0.00", "S -1.54 -2.71 1.53", "S -1.54 -2.71 -1.53", "Mo 1.59 -4.63 0.00", "Mo 0.00 -1.69 0.00", "S 1.54 -2.71 1.53", "S 1.54 -2.71 -1.53", "Mo -4.81 0.94 0.00", "S -3.11 0.02 1.53", "S -3.11 0.02 -1.53"], "landing_from_above": ["Pt 0.00 0.00 1.91", "Mo 3.19 -1.84 0.02", "Mo 1.57 0.90 0.03", "S 3.18 0.02 1.55", "S 3.15 0.01 -1.53", "Mo 4.83 0.94 0.00", "Mo -1.56 0.90 0.03", "Mo -3.23 3.72 0.00", "S -1.61 2.74 1.55", "S -1.58 2.72 -1.53", "Mo 0.00 3.69 0.02", "S 1.61 2.74 1.55", "S 1.58 2.72 -1.53", "Mo 3.23 3.72 0.00", "Mo -1.61 -4.65 0.00", "Mo -3.19 -1.84 0.02", "S -1.57 -2.77 1.55", "S -1.57 -2.73 -1.53", "Mo 1.60 -4.65 0.00", "Mo 0.00 -1.81 0.03", "S 1.57 -2.76 1.55", "S 1.57 -2.73 -1.53", "Mo -4.83 0.94 0.00", "S -3.18 0.02 1.55", "S -3.15 0.01 -1.53"], "top_of_the_path": ["Pt 0.03 -0.02 0.43", "Mo 3.22 -1.86 0.01", "Mo 1.99 1.19 0.04", "S 3.36 0.01 1.58", "S 3.32 0.02 -1.55", "Mo 4.95 0.93 0.00", "Mo -1.97 1.14 0.01", "Mo -3.28 3.82 -0.01", "S -1.69 2.88 1.58", "S -1.66 2.87 -1.57", "Mo 0.00 3.70 0.02", "S 1.70 2.92 1.60", "S 1.68 2.89 -1.57", "Mo 3.29 3.84 0.00", "Mo -1.68 -4.77 0.00", "Mo -3.21 -1.85 0.02", "S -1.69 -2.93 1.60", "S -1.66 -2.90 -1.57", "Mo 1.67 -4.75 0.00", "Mo -0.03 -2.32 0.05", "S 1.67 -2.91 1.58", "S 1.65 -2.88 -1.55", "Mo -4.95 0.93 -0.01", "S -3.34 0.02 1.58", "S -3.32 0.01 -1.57"]}, "notes_on_the_results": {"doubts": ["The top is a crossing of two electronic states, and not a smooth saddle. Other functionals would put that crossing elsewhere, so their single points there are probably too low."]}, "run_times": ["relaxation with r²SCAN+rVV10 in our DFT code (3 atoms): 6 s on 8 vCPUs (AMD EPYC).", "starting structures, relaxed by the learned potential PET-MAD-S 1.6 (79 atoms): 62 s on 4 vCPUs (AMD EPYC).", "r²SCAN+rVV10 relaxations in our DFT code, with searches for lower electronic states, 17 runs (79 to 80 atoms): 129 to 343 s each on 16 vCPUs (AMD EPYC).", "a search for resting places and paths, by the learned potential PET-MAD-S 1.6 (80 atoms): 743 s on 8 vCPUs (Intel Xeon).", "r²SCAN+rVV10 climbing elastic band in our DFT code, with a search for lower electronic states at its top, 2 runs (80 atoms): 1,154 to 4,955 s each on 16 vCPUs (AMD EPYC).", "single points in our DFT code, with searches for lower electronic states, by r²SCAN+rVV10, rev-vdW-DF2, RPBE, 4 runs (1 to 80 atoms): 229 to 3,419 s each on 16 vCPUs (AMD EPYC, AMD EPYC 9755, Intel Xeon).", "HSE06+rVV10 single point in our DFT code, started from r²SCAN+rVV10's, with searches for lower electronic states, 2 runs (80 atoms): 74 to 106 s each on one H100.", "single points in our DFT code, with searches for lower electronic states, by r²SCAN+rVV10 (79 atoms): 996 s on 16 vCPUs (Intel Xeon).", "HSE06+rVV10 single point in our DFT code, started from r²SCAN+rVV10's, with searches for lower electronic states, 2 runs (1 to 79 atoms): 45 to 46 s each on one H200.", "r²SCAN+rVV10 relaxation of the solid metal in our DFT code (1 atoms): 10 s on 8 vCPUs (AMD EPYC)."]}